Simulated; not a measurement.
{"formula": "MgIn3Ga", "space_group": "P-1", "property": "plasma frequency and Fermi velocity", "method": {"name": "r²SCAN", "program": "The DFT code and BoltzTraP2 26.3.1", "known_error": "In our tests on 28 metals, its plasma frequencies missed the measured ones by 13% in the median and were mostly too high, most of all in the magnets Fe and FeSn, at 1.7 and 2.6 times the measured."}, "notes": ["The sums over the Fermi surface are at 300 K, without spin–orbit coupling. The plasma frequency is Drude's, unscreened. All electrons are taken to have one mean free path λ, which isn't calculated. Correlations that make electrons heavier are left out.", "The remaining notes are on the crystal's structure and ground state.", "The crystal's structure is within 0.1 Å of space group C2/m."], "caution": "Some of these results are doubtful; see the notes after them.", "structure": {"cell": {"a": 4.257, "b": 6.1, "c": 9.246, "alpha": 89.47, "beta": 76.94, "gamma": 90.16}, "sites": [["Mg", "2i", 0.0986, -0.0047, 0.3006], ["In", "2i", 0.112, 0.508, 0.2764], ["In", "2i", 0.2852, 0.2356, 0.9275], ["In", "2i", 0.4939, 0.7483, 0.5132], ["Ga", "2i", 0.3231, 0.7598, 0.8546]], "relaxed_in": "r²SCAN", "starting_structure": "a calculated one from the Alexandria database"}, "values": {"plasma_frequency_eV": 6.75, "rms_fermi_velocity_1e5_m_per_s": 10.5, "resistivity_times_mean_free_path_1e-16_ohm_m2": 12.0, "lowest_plasma_frequency_eV": 5.68, "highest_plasma_frequency_eV": 7.36, "resistivity_times_mean_free_path_along_best_axis_1e-16_ohm_m2": 10.6, "resistivity_times_mean_free_path_along_worst_axis_1e-16_ohm_m2": 15.4}, "ground_state": {"method": "r²SCAN", "program": "dft", "energy_above_hull_meV_per_atom": 67, "magnetic_order": "none"}, "notes_on_the_results": {"notes": ["The plasma frequency is 7.36 eV at 7° from b, 7.10 at 5° from a and 5.68 at 5° from the normal to the ab plane, with a root mean square of 6.75. On their own k-mesh, these sums have 0.37 states per eV and atom at the Fermi level.", "The resistivity times λ is 10.6 × 10⁻¹⁶ Ω m² at 8° from b, 11.1 at 7° from a and 15.4 at 5° from the normal to the ab plane, with a harmonic mean of 12.0.", "A check of the slopes at some points suggests that the interpolation makes the plasma frequency about 3% too low.", "The remaining notes are on the crystal's structure and ground state.", "The crystal's relaxation moved far from the starting structure."]}, "run_times": {"this_property": ["r²SCAN single point with band energies, 14 runs (10 atoms, 216 k-points): from 14 s (bands at 178 k-points) to 59 s (bands at 2,016 k-points) on 16 vCPUs (AMD EPYC), summing to 8.3 min.", "BoltzTraP2, band interpolation and Boltzmann transport, 3 runs (10 atoms, 9 bands): from 10 s (178 irreducible k-points) to 17 s (1,225 irreducible k-points) on 4 vCPUs (AMD EPYC), summing to 39 s.", "BoltzTraP2, band interpolation and Boltzmann transport, 2 runs (10 atoms, 9 bands): 32 s (3,411 irreducible k-points) and 5.0 min (10,082 irreducible k-points) on 32 vCPUs (AMD EPYC).", "Together these used 5.2 vCPU-hours."]}}